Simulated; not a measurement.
{"formula": "W2Ni3Pt4", "space_group": "C2/m", "property": "relaxed structure and formation energy", "method": {"name": "r²SCAN", "program": "our DFT code", "known_error": "On alloys and other crystals with few anions or none in our tests, it missed measured formation enthalpies by 0.05 eV per atom and volumes by 1.5% on average. Its competing phases and elements may have used any of our builds. Put on one zero, their energies agreed within 0.13 meV per atom in nine of ten, but about one magnetic run in fifty ended in another state."}, "notes": ["A learned potential took the relaxation's first steps, and DFT finished it. No distortion of lower symmetry was looked for, except any that an order of spins or orbitals brings, so the crystal may be unstable against one.", "The values with spin–orbit coupling rest on a further run, with no atom moved. All the others leave it out. In our tests on six compounds, our DFT code and VASP differed by 0.01 eV per atom on average in the coupling's effect on the formation energy.", "The hull is built from a list of measured and predicted phases of these elements, in the same method. Most of those were relaxed by a learned potential and then loosely by DFT, which in a few left the potential's cell as it was.", "In our tests the cohesive energies of 22 transition metals missed by 0.4 eV per atom on average, and a compound carries its elements' errors in proportion.", "The states at the Fermi level are averaged over about 0.1 eV.", "A label such as Ni1 counts that element's sites, in the structure's order.", "The formation energy is relative to bcc W, ferromagnetic fcc Ni and fcc Pt.", "Our list of phases has no other structure of this formula, so none was compared."], "structure": {"cell": {"a": 8.61, "b": 3.785, "c": 7.993, "beta": 108.88}, "sites": [["W", "4i", 0.3266, 0, 0.7649], ["Ni", "2a", 0, 0, 0], ["Ni", "4i", 0.3255, 0, 0.4451], ["Pt", "4i", 0.009, 0, 0.3348], ["Pt", "4i", 0.3356, 0, 0.1104]], "relaxed_in": "r²SCAN", "before_relaxation": {"source": "a calculated one from the Alexandria database", "space_group": "C2/m", "cell": {"a": 8.686, "b": 3.821, "c": 8.073, "beta": 108.92}, "sites": [["W", "4i", 0.3269, 0, 0.7654], ["Ni", "2a", 0, 0, 0], ["Ni", "4i", 0.3259, 0, 0.4449], ["Pt", "4i", 0.0091, 0, 0.3346], ["Pt", "4i", 0.3357, 0, 0.1103]]}}, "values": {"formation_energy_eV_per_atom": -0.249, "energy_above_hull_meV_per_atom": 0, "cohesive_energy_eV_per_atom": 6.1, "band_gap_eV": 0.0, "states_at_fermi_level_per_eV_per_atom": 0.44, "unenhanced_sommerfeld_coefficient_mJ_per_K2_per_mol_of_atoms": 1.04, "density_g_per_cm3": 17.84, "volume_Å3_per_atom": 13.69, "magnetic_order": "none", "formation_energy_with_spin_orbit_eV_per_atom": -0.238, "band_gap_with_spin_orbit_eV": 0.0, "states_at_fermi_level_with_spin_orbit_per_eV_per_atom": 0.45, "dimensions_of_bonding": 3, "is_polar": false, "nearest_neighbours_Å": {"W–Ni": 2.55, "Ni–Pt": 2.58}, "neighbours": {"W": "5 Ni (1 at 2.55, 2 at 2.59 and 2 at 2.74 Å) and 7 Pt at 2.64 to 2.75 Å [cuboctahedron]", "Ni1": "8 Pt (2 at 2.65, 4 at 2.68 and 2 at 2.73 Å) and 4 W at 2.74 Å [cuboctahedron]", "Ni2": "3 W (1 at 2.55 and 2 at 2.59 Å), 6 Pt at 2.58 to 2.79 Å and 3 Ni (2 at 2.60 and 1 at 2.84 Å) [cuboctahedron]", "Pt1": "6 Ni at 2.58 to 2.79 Å, 3 W (2 at 2.64 and 1 at 2.74 Å) and 3 Pt at 2.70 Å [cuboctahedron]", "Pt2": "4 Ni (2 at 2.68, 1 at 2.71 and 1 at 2.73 Å), 4 Pt (2 at 2.68 and 2 at 2.70 Å) and 4 W (2 at 2.73, 1 at 2.74 and 1 at 2.75 Å) [cuboctahedron]"}, "shortest_distances_of_other_pairs_Å": {"W–W": 3.78}, "lowest_mixture_of_other_formulas": [{"formula": "WPt2", "space_group": "Immm", "share_of_atoms": 0.467, "formation_energy_eV_per_atom": -0.348, "structure_is_from": "the Materials Project"}, {"formula": "Ni3Pt", "space_group": "Pm-3m", "share_of_atoms": 0.267, "formation_energy_eV_per_atom": -0.09, "structure_is_from": "the Materials Project"}, {"formula": "WNi2Pt", "space_group": "Pnma", "share_of_atoms": 0.267, "formation_energy_eV_per_atom": -0.197, "structure_is_by_analogy": true}], "energy_above_that_mixture_meV_per_atom": -10}, "notes_on_the_results": {"notes": ["The relaxed crystal is itself among the listed phases, one from Alexandria.", "No lower state came from starting with parallel or opposed spins."]}, "run_times": {"relaxation_and_ground_state": ["The learned potential PET-OMat, first guess at the structure, which DFT may not use (9 atoms): 9 s on 4 vCPUs (AMD EPYC).", "Our DFT code, r²SCAN single point, 4 runs (9 atoms): from 9 s (300 k-points, light settings) to 14 s (72 k-points, spin-polarised) on 4 vCPUs, summing to 47 s.", "Our DFT code, r²SCAN single point, 8 runs: from 8 s to 26 s (both of those: 9 atoms, 288 k-points, spin-polarised, light settings) on 16 vCPUs, summing to 2.0 min.", "Our DFT code, r²SCAN relaxation (9 atoms, 320 k-points, 5 steps): 10 s on 16 vCPUs (AMD EPYC).", "Our DFT code, r²SCAN single point with band energies (9 atoms, 384 k-points, bands at 467 k-points): 10 s on 16 vCPUs (AMD EPYC).", "Our DFT code, r²SCAN single point with density of states (9 atoms, 180 k-points, 1,440-point k-mesh for the density of states): 18 s on 16 vCPUs (Intel Xeon).", "Our DFT code, r²SCAN+SOC single point with density of states (9 atoms, 180 k-points, 1,440-point k-mesh for the density of states): 33 s on 16 vCPUs (AMD EPYC).", "Together these used 55 vCPU-minutes."]}}